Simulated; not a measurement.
{"formula": "Ru2Si", "space_group": "Cm", "property": "relaxed structure and formation energy", "method": {"name": "r²SCAN", "program": "dft", "known_error": "On alloys and other crystals with few anions or none in our tests, it missed measured formation enthalpies by 0.05 eV per atom and volumes by 1.5% on average. Its competing phases and elements may have used any of our builds. Put on one zero, their energies agreed within 0.13 meV per atom in nine of ten, but about one magnetic run in fifty ended in another state."}, "notes": ["A learned potential took the relaxation's first steps, and DFT finished it. No distortion of lower symmetry was looked for, except any that an order of spins or orbitals brings, so the crystal may be unstable against one.", "The hull is built from a list of measured and predicted phases of these elements, in the same method. Most of those were relaxed by a learned potential and then loosely by DFT, which in a few left the potential's cell as it was.", "In our tests the cohesive energies of 22 transition metals missed by 0.4 eV per atom on average, and a compound carries its elements' errors in proportion.", "The states at the Fermi level are averaged over about 0.1 eV.", "A label such as Ru1 counts that element's sites, in the structure's order.", "The formation energy is relative to hcp Ru and diamond Si."], "structure": {"cell": {"a": 9.321, "b": 2.811, "c": 6.104, "beta": 96.69}, "sites": [["Ru", "2a", 0, 0, 0], ["Ru", "2a", 0.0904, 0, 0.5899], ["Ru", "2a", 0.3583, 0, 0.2962], ["Ru", "2a", 0.7274, 0, 0.9222], ["Si", "2a", 0.3804, 0, 0.6923], ["Si", "2a", 0.6385, 0, 0.2853]], "relaxed_in": "r²SCAN", "before_relaxation": {"source": "a calculated one from the Alexandria database", "space_group": "Cm", "cell": {"a": 9.425, "b": 2.825, "c": 6.145, "beta": 96.57}, "sites": [["Ru", "2a", 0, 0, 0], ["Ru", "2a", 0.0879, 0, 0.5894], ["Ru", "2a", 0.358, 0, 0.2951], ["Ru", "2a", 0.7277, 0, 0.9212], ["Si", "2a", 0.378, 0, 0.6909], ["Si", "2a", 0.6386, 0, 0.285]]}}, "values": {"formation_energy_eV_per_atom": -0.346, "energy_above_hull_meV_per_atom": 94, "cohesive_energy_eV_per_atom": 6.1, "band_gap_eV": 0.0, "states_at_fermi_level_per_eV_per_atom": 0.65, "unenhanced_sommerfeld_coefficient_mJ_per_K2_per_mol_of_atoms": 1.52, "density_g_per_cm3": 9.63, "volume_Å3_per_atom": 13.23, "magnetic_order": "none", "dimensions_of_bonding": 3, "is_polar": true, "nearest_neighbours_Å": {"Ru–Si": 2.4}, "neighbours": {"Ru1": "4 Si (2 at 2.48 and 2 at 2.50 Å) and 8 Ru at 2.53 to 2.81 Å [anticuboctahedron]", "Ru2": "5 Si (2 at 2.41, 2 at 2.55 and 1 at 2.70 Å) and 7 Ru at 2.67 to 2.99 Å", "Ru3": "4 Si (1 at 2.40, 2 at 2.48 and 1 at 2.62 Å) and 8 Ru at 2.75 to 2.99 Å", "Ru4": "3 Si (1 at 2.46 and 2 at 2.54 Å) and 9 Ru at 2.53 to 2.83 Å [anticuboctahedron]", "Si1": "8 Ru at 2.40 to 2.70 Å and 2 Si at 2.81 Å", "Si2": "8 Ru at 2.41 to 2.62 Å and 2 Si at 2.81 Å"}, "lowest_mixture_of_other_formulas": [{"formula": "RuSi", "space_group": "P2_13", "share_of_atoms": 0.667, "formation_energy_eV_per_atom": -0.66, "structure_is_from": "the Materials Project"}, {"formula": "Ru", "share_of_atoms": 0.333}], "energy_above_that_mixture_meV_per_atom": 94}, "measured": ["Measured on Ru2Si (orthorhombic, Pnma): density 9.75 g/cm³.", "Measured on Ru2Si (Pnma): density 9.749 g/cm³ (X-ray)."], "notes_on_the_results": {"notes": ["Another structure of this formula, one from the Materials Project in space group Pnma, lies 54 meV per atom below the crystal. That structure has a formation energy of −0.400 eV per atom and 13.0 Å³ per atom, and is listed with 12 atoms in its primitive cell. On its own mesh of k-points, that structure's gap is zero in r²SCAN. The Materials Project or the COD lists a sample in that space group.", "No lower state came from starting with parallel or opposed spins."]}, "run_times": {"relaxation_and_ground_state": ["The learned potential PET-MAD, first guess at the structure, which DFT may not use (6 atoms): 10 s on 4 vCPUs (AMD EPYC).", "r²SCAN single point, 9 runs (6 atoms): from 5 s (432 k-points, light settings) to 27 s (432 k-points, spin-polarised, light settings) on 4 vCPUs, summing to 2.6 min.", "r²SCAN single point, 2 runs (12 atoms, 216 k-points, spin-polarised, light settings): 8 to 20 s each on 16 vCPUs.", "r²SCAN relaxation, 2 runs (6 atoms, 6 steps): 12 s (480 k-points) and 21 s (1,152 k-points) on 16 vCPUs (Intel Xeon).", "r²SCAN single point with band energies (6 atoms, 600 k-points, bands at 798 k-points): 14 s on 16 vCPUs (Intel Xeon).", "Together these used 31 vCPU-minutes."]}}